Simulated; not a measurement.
{"formula": "C2H5CuINS", "space_group": "P31c", "property": "surface energy and band edges", "of": {"face": "(1 0 -1 2)", "terminations": ["I (out of H2I2), with H at 0.86 Å, H (out of CH4) at 1.24 Å, NHI (out of CuN2HSI2) at 1.44 Å, 2 H at 1.75 Å, 2 C (out of CuC3) at 2.03 Å, H at 2.37 Å, CuCI2 (out of CuC2I2) at 2.57 Å, S (out of CuS2) at 2.77 Å, CuCNH6S (out of CuC3N2H9S) at 3.26 Å, HI2 (out of H2I2) at 3.65 Å, H at 3.79 Å, CuC (out of CuCH) at 3.96 Å and C2N2H3S at 4.26 Å beneath it as cut", "H (out of CuCH), with H (out of H2I2) at 0.31 Å, C2NH3 (out of CuC3N2H9S) at 0.76 Å, CuS (out of CuS2) at 1.14 Å, C (out of CuC2I2) at 1.40 Å, H4S at 1.74 Å, CuC (out of CuC3) at 1.95 Å, CuCNH3SI (out of CuCN2H5SI2) at 2.64 Å, H at 2.97 Å, C2N2H3S at 3.38 Å, CuCH at 3.69 Å, H at 3.85 Å, H2I (out of H2I2) at 4.01 Å and CuC3N2H9S at 4.41 Å beneath it as cut"]}, "method": {"name": "r²SCAN+rVV10 on a slab", "program": "dft"}, "notes": ["The cut isn't flat, but goes round some atoms.", "The slab's two sides differ, so its energy and stress are their means, and any pair of numbers is in the order of the terminations.", "The slab is bare and stoichiometric. A learned potential (PET-OMat) chose its cut.", "The values leave out spin–orbit coupling.", "The remaining notes are on the crystal's structure and ground state.", "r²SCAN binds monovalent Cu in halides too weakly against divalent Cu and the metal, by 0.3 to 0.5 eV for each Cu atom in our tests against measurement. So it makes the real CuCl, CuBr and CuI unstable, and halides with less Cu too stable.", "r²SCAN+rVV10 puts Cu's and Ag's filled d levels too high, so such a compound's gap is typically 0.6 to 1.1 eV too narrow, and can close."], "caution": "Some of these results are doubtful; see the notes after them.", "structure": {"cell": {"a": 11.667, "c": 7.95}, "sites": [["N", "6c", 0.0101, 0.2534, 0], ["H", "6c", 0.0737, 0.2379, 0.4873], ["H", "6c", 0.099, 0.2605, -0.0255], ["H", "6c", 0.1181, 0.5596, 0.9544], ["H", "6c", 0.1425, 0.5293, 0.1647], ["H", "6c", 0.2114, 0.4795, 0.9989], ["Cu", "6c", 0.1421, 0.6833, 0.546], ["C", "6c", 0.0025, 0.3598, 1.0303], ["C", "6c", 0.1271, 0.4896, 1.0368], ["S", "6c", 0.1467, 0.4953, 0.5647], ["I", "6c", -0.0133, 0.698, 0.7875]], "relaxed_in": "r²SCAN+rVV10", "starting_structure": "a measured one from the Crystallography Open Database", "slab": {"atoms": 330, "thickness_A": 18.5, "surface_cell": {"a": 11.67, "b": 21.72, "gamma": 90.0}}}, "values": {"mean_surface_energy_J_per_m2": null, "ionisation_energy_eV": null, "electron_affinity_eV": null}, "ground_state": {"method": "r²SCAN+rVV10", "program": "dft", "energy_above_hull_meV_per_atom": 144, "magnetic_order": "none"}, "notes_on_the_results": {"notes": ["As cut, the slab seems to have an electric field inside, from a polar cut or from charge that passes between its sides, and it wasn't relaxed. Another termination of this face needn't have one. Such a field tilts a slab's levels, and makes its energy depend on its thickness. So its figures are unreliable, and none is given as a value.", "The cut breaks 2.4 Cu–I (2.70 Å) bonds per nm², besides 1.6 H···I (2.67 Å) hydrogen bonds, for the two new faces together.", "The remaining notes are on the crystal's structure and ground state.", "The crystal's relaxation moved far from the starting structure."], "on_the_method": {"known_error": "None applies, since it gives no value."}}, "run_times": {"this_property": ["The learned potential PET-OMat, first guess at the structure, which DFT may not use (66 atoms): 35 s on 4 vCPUs (AMD EPYC).", "The learned potential PET-OMat, screening and relaxations of candidate slabs, 10 runs: from 10 s (at most 128 atoms) to 17 min (at most 200 atoms, 1 face) on 16 vCPUs, summing to 63 min.", "r²SCAN+rVV10 single point, 20 runs: from 15 s (66 atoms, 16 k-points) to 6.8 min (198 atoms, 20 k-points, cell with vacuum) on 16 vCPUs, summing to 43 min.", "r²SCAN+rVV10 single point (330 atoms, 15 k-points, cell with vacuum): 15 min on 32 vCPUs (Intel Xeon).", "r²SCAN+rVV10 relaxation in a fixed cell, 4 runs (cell with vacuum): from 74 s (132 atoms, 3 k-points, 12 steps) to 6.2 min (132 atoms, 3 k-points, 26 steps) on 16 vCPUs, summing to 16 min.", "r²SCAN+rVV10 single point with band energies, 2 runs: 16 s (66 atoms, 12 k-points, bands at 1 k-point) and 4.0 min (198 atoms, 3 k-points, bands at 10 k-points, cell with vacuum) on 16 vCPUs (Intel Xeon).", "HSE06 single point (66 atoms, 12 k-points): 48 s on 32 vCPUs (AMD EPYC).", "HSE06 single point (132 atoms, 2 k-points, cell with vacuum): 5.5 min on 16 vCPUs (Intel Xeon).", "Together these used 44 vCPU-hours.", "These runs were for 6 cuts of its faces together."]}}